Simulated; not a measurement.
{"formula": "TlCdMoF7", "space_group": "Cmcm", "property": "effective masses", "method": {"name": "r²SCAN+U without spin–orbit coupling or phonons, as the bare bands' conductivity masses, averaged over each edge's carriers at 300 K", "program": "The DFT code and BoltzTraP2 26.3.1"}, "notes": ["A carrier's mass is the harmonic mean over directions.", "The distance to the next band is the least at one k-point, among the states within 0.1 eV of the edge.", "A density-of-states mass is that of one band with both spins which would hold as many carriers.", "Spin–orbit coupling on its heavy atoms can change the masses markedly.", "The moments are held in their order, which a real crystal may have lost at 300 K. Another order, even of nearly the same energy, can halve or double a heavy mass.", "These masses can depend strongly on the U, and with the same U two codes differed by a quarter in one of our tests. Real carriers in such a crystal may hop as small polarons, which are left out.", "Coordinates of k are in the reciprocal axes of the conventional cell.", "The remaining notes are on the crystal's structure and ground state.", "The gap in r²SCAN+U may be too narrow, but a U on Mo or W can also open a gap in a crystal that is really a metal.", "r²SCAN+U can choose the wrong magnetic order, or give one to a crystal that really has none."], "caution": "Some of these results are doubtful; see the notes after them.", "structure": {"cell": {"a": 6.756, "b": 10.905, "c": 8.46}, "sites": [["Tl", "4a", 0, 0, 0], ["Cd", "4c", 0, 0.3095, 0.25], ["Mo", "4c", 0, 0.6956, 0.25], ["F", "4c", 0, 0.5144, 0.25], ["F", "8f", 0, 0.298, 0.5118], ["F", "8g", 0.1731, 0.8488, 0.25], ["F", "8g", 0.2109, 0.1428, 0.25]], "relaxed_in": "r²SCAN+U (U = 2.7 eV on Mo)", "starting_structure": "a calculated one from the Open Quantum Materials Database"}, "values": {"electron_mass_mₑ": 4.5, "electron_masses_by_direction_mₑ": {"along a": 3.2, "along b": 4.8, "along c": 6.9}, "electron_density_of_states_mass_mₑ": 3.1, "effective_density_of_conduction_states_at_300_K_per_cm3": 1.4e+20, "conduction_bottom_at": "Γ", "distance_to_the_next_conduction_band_of_its_spin_eV": 0.0, "distance_to_the_conduction_bottom_of_the_other_spin_eV": 0.61, "hole_mass_mₑ": 12, "hole_masses_by_direction_mₑ": {"along c": 6.5, "along b": 14, "along a": 46}, "hole_density_of_states_mass_mₑ": 8.7, "effective_density_of_valence_states_at_300_K_per_cm3": 6.4e+20, "valence_top_at": "zone-boundary point k = (0.5, 0.5, 0)", "distance_to_the_next_valence_band_of_its_spin_eV": 0.0, "distance_to_the_valence_top_of_the_other_spin_eV": 1.58}, "ground_state": {"method": "r²SCAN+U", "program": "dft", "energy_above_hull_meV_per_atom": 0, "magnetic_order": "ferromagnetic", "kind_of_order_is_decided_in_this_method": false}, "notes_on_the_results": {"notes": ["The remaining notes are on the crystal's structure and ground state.", "The magnetic order is undecided, since the lowest states are too close to rank with confidence.", "The gap depends on the order: in r²SCAN+U and on the same k-points, another state, with opposed spins and no net moment, has a gap that is 0.16 eV wider."], "on_the_method": {"known_error": "We have no test on magnets or on bands as narrow as its electrons' and holes', whose masses depend strongly on the functional and the U, and whose real carriers often hop as small polarons."}}, "run_times": {"this_property": ["r²SCAN+U single point with band energies, 5 runs (20 atoms, 144 k-points, spin-polarised): from 20 s (bands at 37 k-points) to 2.3 min (bands at 320 k-points) on 16 vCPUs (Intel Xeon), summing to 6.8 min.", "BoltzTraP2, band interpolation and Boltzmann transport (20 atoms, 9 bands, 338 irreducible k-points): 5 s on 4 vCPUs (Intel Xeon).", "Together these used 1.8 vCPU-hours."]}}